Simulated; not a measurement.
{"formula": "V6FeCo", "space_group": "P4/mmm", "property": "magnetocrystalline anisotropy and orbital moments", "method": {"name": "r²SCAN with spin–orbit coupling, in the projected form, by second variation, summed by tetrahedra", "program": "dft", "known_error": "On 20 ferromagnetic metals in our tests, given their measured structures and orders, it had the measured easy direction for 16 and the anisotropy constant within a factor of two for 10, but another order can reverse its sign. r²SCAN has no unique form for spins that can tilt. On 60 random magnets with small cells, in the DFT code but with smearing, older PAW data and coarser k-meshes, the spin–orbit part in its multicollinear form, which we trust less, differed from the projected form's by a median of 21%, and had the other sign for 6. In the projected form, second variation came within 10% of self-consistent runs for 56 of the 58 of those that had both."}, "notes": ["The anisotropy is for 0 K, and includes the dipolar energy. We haven't tested the orbital moments against measurements.", "The remaining notes are on the crystal's structure and ground state.", "r²SCAN puts the magnetic metals Cr, Fe and Co too low in energy beside many of their compounds, so one that has been made can seem unstable, most of all where that element is among its competing phases.", "r²SCAN can give a metal moments that are too large, or that the real one lacks, and can choose the wrong order."], "caution": "Some of these results are doubtful; see the notes after them.", "structure": {"cell": {"a": 4.127, "c": 5.838}, "sites": [["V", "1a", 0, 0, 0], ["V", "1d", 0.5, 0.5, 0.5], ["V", "4i", 0, 0.5, 0.2492], ["Fe", "1b", 0, 0, 0.5], ["Co", "1c", 0.5, 0.5, 0]], "relaxed_in": "r²SCAN", "starting_structure": "a calculated one from the Open Quantum Materials Database"}, "values": {"anisotropy_constant_MJ_per_m3": 0.013, "anisotropy_energy_meV_per_magnetic_atom": 0.001, "easy_axis": "c", "direction_is_clear_of_the_k_point_error": false, "spin_magnetisation_T": 0.09, "orbital_moments_μB": {"spins along c": {"V2": -0.006, "V3": -0.008, "Fe": 0.031, "Co": 0.02}, "spins along a": {"V2": -0.006, "V3": -0.008, "Fe": 0.031, "Co": 0.02}}}, "ground_state": {"method": "r²SCAN", "program": "dft", "energy_above_hull_meV_per_atom": 55, "magnetic_order": "ferrimagnetic", "kind_of_order_is_decided_in_this_method": false}, "notes_on_the_results": {"notes": ["In the calculated order, spins are opposed in all of the V1–V3 pairs at 2.53 Å and in all of the Fe–V3 pairs at 2.53 Å. An element's sites are numbered as they come in the structure. The real crystal's pattern can be another.", "Spin–orbit coupling is added to the collinear state by second variation. In r²SCAN the spin moments within atomic spheres are V1 0.72, V2 1.00, V3 −0.53, Fe 1.84, Co −0.66 μB. The magnetic atoms are taken to be those of V1, V2, V3, Fe and Co.", "The easy axis comes out as c. Spins at right angles to it, along a, cost 0.0010 meV per magnetic atom more, so K = 0.0127 MJ/m³, to within about 0.0152 from the k-points and how they are summed. K is too near its error, so which direction is easier isn't settled.", "In meV per magnetic atom, the energy along a less that along c is made of +0.0006 from spin–orbit coupling in second variation with smearing, +0.0024 from removing the smearing and −0.0020 from the dipolar fields between the atoms (without a sample's shape). Half the change in each element's spin–orbit energy is V +0.0003, Fe +0.0024, Co −0.0019. That splits what two elements cause together equally between them, and would add up to the first part if second order were exact. The shares leave out what removing the smearing adds, so they are at best a rough guide to which element causes the anisotropy.", "Orbital moments are means over a site's atoms, projected on orthogonalised (Löwdin) atomic orbitals, in second variation, and positive where parallel to the atom's spin.", "The anisotropy field 2|K|/M would be 0.367 T and the hardness 1.45, but no field, magnetic hardness or energy product is given as a value, since K's sign isn't settled.", "The elements' parts nearly cancel, so second variation may be far off a self-consistent result.", "The dipolar part is summed over the spin density of the run without spin–orbit coupling. It leaves out each atom's field on itself, taking an atom to be all the points that lie nearest to it.", "In its projected form, r²SCAN sees the spin density only along the direction that is being tested, so a tilt of the spins away from that direction has no exchange field.", "The finest k-mesh has 4,536 points. The directions' energies are summed on it by tetrahedra, which have no smearing but converge more slowly with the k-mesh. The density, the spin and orbital moments and the elements' shares have a Gaussian smearing of 0.1 eV. The PAW data and the cutoff, of 561 eV, are the defaults of the DFT code.", "The remaining notes are on the crystal's structure and ground state.", "Another structure of this formula, one built by analogy with a form of V₆FeNi, in space group Pm-3, lies 51 meV per atom below the crystal.", "The magnetic order is undecided, since the lowest states are too close to rank with confidence."]}, "run_times": {"this_property": ["r²SCAN single point (8 atoms, 567 k-points, spin-polarised): 25 s on 4 vCPUs (Intel Xeon).", "NumPy and SciPy, dipolar sum over the spin density: 4 s on 4 vCPUs (Intel Xeon).", "r²SCAN single point with force-theorem magnetic anisotropy, continued from the converged state (8 atoms, 567 k-points, 4,536-point k-mesh for the non-self-consistent bands, spin-polarised): 3.9 min on 4 vCPUs (Intel Xeon).", "Together these used 17 vCPU-minutes."]}}